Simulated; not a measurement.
{"formula": "Sr2RhPuO6", "space_group": "P2_1/c", "property": "band gap", "method": {"name": "HSE06, without phonons or spin–orbit coupling", "program": "dft", "known_error": "We have no test on such magnets, and in our tests on four magnetic dioxides of actinides HSE06 missed the measured gap by 0.3 eV on average."}, "notes": ["The least direct gap is taken within one spin.", "Spin–orbit coupling, which is left out, splits a partly filled f shell, and may change this gap markedly.", "Coordinates of k are in the reciprocal axes of the conventional cell.", "The remaining notes are on the crystal's structure and ground state.", "A partly filled 5f shell has several states in r²SCAN, and a calculation can end in one that is up to 0.1 eV per atom above the lowest, with another gap and another ranking of the magnetic orders.", "r²SCAN puts the filled 5f levels of plutonium too high and the empty ones too low, so the real gap may be much wider than r²SCAN's, as it was by 1.5 to 2 eV in our tests of three dioxides.", "r²SCAN can choose the wrong magnetic order, or give one to a crystal that really has none."], "caution": "The crystal's structure or ground state is in some doubt; see the notes after the results.", "structure": {"cell": {"a": 5.783, "b": 5.804, "c": 9.895, "beta": 125.06}, "sites": [["Sr", "4e", 0.2375, 0.0331, 0.7472], ["Rh", "2a", 0, 0, 0], ["Pu", "2d", 0.5, 0, 0.5], ["O", "4e", 0.1698, 0.222, 0.4603], ["O", "4e", 0.234, 0.7149, 0.4589], ["O", "4e", 0.3211, 0.0185, 0.2443]], "relaxed_in": "r²SCAN", "starting_structure": "a calculated one from the Alexandria database"}, "values": {"band_gap_eV": 1.87, "gap_type": "indirect, but nearly direct", "valence_top_at": "zone-boundary point k = (0.5, 0.5, −0.5)", "conduction_bottom_at": "Γ", "least_direct_gap_eV": 1.89, "least_direct_gap_at": "Γ", "band_gap_with_spin_orbit_eV": null}, "ground_state": {"method": "r²SCAN", "program": "dft", "energy_above_hull_meV_per_atom": 0, "band_gap_eV": 0.59, "band_gap_with_spin_orbit_eV": 0.59, "magnetic_order": "ferromagnetic"}, "notes_on_the_results": {"notes": ["Both edges belong to the majority spin.", "HSE06 with spin–orbit coupling isn't set up here for magnets. The change that the coupling makes in r²SCAN would leave a gap of 1.87 eV, but what it does to this partly filled shell there needn't hold in HSE06.", "The remaining notes are on the crystal's structure and ground state.", "The ground state's moments on plutonium are the spins alone, without the orbital moments that spin–orbit coupling brings. The real moments on plutonium, and their order, may be quite different, or they may vanish."]}, "run_times": {"this_property": ["HSE06 single point with band energies, 2 runs (20 atoms, 30 k-points, bands at 11 k-points, spin-polarised): 13 to 16 min each on 16 vCPUs (Intel Xeon).", "PBEsol+U single point, 2 runs (20 atoms, 8 k-points, spin-polarised): 22 to 30 s each on 4 vCPUs (Intel Xeon).", "PBEsol+U search for the lowest filling of the orbitals (20 atoms, 8 k-points, spin-polarised, light settings): 64 s on 4 vCPUs (Intel Xeon).", "Together these used 7.7 vCPU-hours."]}}